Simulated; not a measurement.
{"formula": "C21H15NS2", "space_group": "P-1", "property": "effective masses", "method": {"name": "r²SCAN+rVV10 without spin–orbit coupling or phonons, as the bare bands' conductivity masses, averaged over each edge's carriers at 300 K", "program": "The DFT code and BoltzTraP2 26.3.1"}, "notes": ["A carrier's mass is the harmonic mean over directions.", "The distance to the next band is the least at one k-point, among the states within 0.1 eV of the edge.", "Coordinates of k are in the reciprocal axes of the conventional cell.", "The remaining notes are on the crystal's structure and ground state.", "In a crystal of molecules, the gap in r²SCAN+rVV10 was typically 35 to 45% narrower than by G₀W₀ in our tests."], "values": {"electron_mass_mₑ": 6.0, "electron_masses_by_direction_mₑ": {"at 25° from [1−10]": 3.6, "at 22° from [011]": 6.0, "at 4° from [11−1]": 18}, "electron_density_of_states_mass_mₑ": 6.4, "effective_density_of_conduction_states_at_300_K_per_cm3": 4.1e+20, "conduction_bottom_at": "near k = (0.41, 0.24, −0.61)", "distance_to_the_next_conduction_band_eV": 0.07, "hole_mass_mₑ": 3.1, "hole_masses_by_direction_mₑ": {"at 17° from [101]": 1.8, "at 16° from the normal to the ac plane": 3.7, "at 13° from [11−1]": 8.5}, "hole_density_of_states_mass_mₑ": 3.1, "effective_density_of_valence_states_at_300_K_per_cm3": 1.4e+20, "valence_top_at": "zone-boundary point k = (0, 0.5, 0)", "distance_to_the_next_valence_band_eV": 0.1}, "structure": {"cell": {"a": 8.818, "b": 10.293, "c": 10.775, "alpha": 118.72, "beta": 102.9, "gamma": 96.65}, "sites": [["C", "2i", -0.0028, 0.3681, 0.2175], ["C", "2i", 0.0161, 0.8114, 0.0799], ["C", "2i", 0.0314, 0.218, 0.5935], ["C", "2i", 0.0642, 0.3442, 0.003], ["C", "2i", 0.0839, 0.7871, 0.8666], ["C", "2i", 0.071, 0.4327, 0.1514], ["C", "2i", 0.0909, 0.8772, 0.0145], ["C", "2i", 0.093, 0.1775, 0.6932], ["C", "2i", 0.1317, 0.7869, 0.4722], ["C", "2i", 0.2672, 0.2147, 0.7664], ["C", "2i", 0.3188, 0.7269, 0.5957], ["C", "2i", 0.3326, 0.1301, 0.8246], ["C", "2i", 0.3726, 0.3385, 0.7817], ["C", "2i", 0.3554, 0.2648, 0.3462], ["C", "2i", 0.3876, 0.6713, 0.6847], ["C", "2i", 0.4167, 0.7889, 0.5394], ["C", "2i", 0.3997, 0.7118, 0.0936], ["C", "2i", 0.4205, 0.2069, 0.4326], ["C", "2i", 0.4503, 0.3239, 0.2871], ["C", "2i", 0.4632, 0.6262, 0.15], ["C", "2i", 0.4972, 0.166, 0.8932], ["H", "2i", 0.0036, 0.4369, 0.3335], ["H", "2i", 0.1153, 0.2691, 0.559], ["H", "2i", 0.1191, 0.3965, 0.9518], ["H", "2i", 0.14, 0.8373, 0.8144], ["H", "2i", 0.1342, 0.5535, 0.2148], ["H", "2i", 0.1546, 0.9978, 0.0794], ["H", "2i", 0.2526, 0.034, 0.8132], ["H", "2i", 0.2291, 0.2642, 0.3236], ["H", "2i", 0.2712, 0.6831, 0.0393], ["H", "2i", 0.3131, 0.6265, 0.7303], ["H", "2i", 0.3252, 0.41, 0.7433], ["H", "2i", 0.3471, 0.1595, 0.4767], ["H", "2i", 0.3845, 0.5287, 0.1374], ["H", "2i", 0.3946, 0.366, 0.2183], ["H", "2i", 0.4545, 0.9021, 0.064], ["N", "2i", 0.1602, 0.727, 0.5559], ["S", "2i", 0.0401, 0.932, 0.2712], ["S", "2i", 0.3027, 0.8528, 0.4381]], "relaxed_in": "r²SCAN+rVV10", "starting_structure": "a measured one from the Crystallography Open Database"}, "ground_state": {"method": "r²SCAN+rVV10", "program": "dft", "energy_above_hull_meV_per_atom": 193, "magnetic_order": "none"}, "notes_on_the_results": {"notes": ["The remaining notes are on the crystal's structure and ground state.", "Its volume ends 7% smaller than in the measured structure from which it began. The calculation leaves out thermal and zero-point expansion."], "on_the_method": {"known_error": "We have no test on crystals of molecules or on bands as narrow as its electrons' and holes', whose masses depend strongly on the functional, and whose real carriers often hop as small polarons."}}, "run_times": {"this_property": ["r²SCAN+rVV10 single point with band energies, 6 runs (78 atoms, 18 k-points): from 8 s (bands at 1 k-point) to 2.2 min (bands at 285 k-points) on 16 vCPUs, summing to 6.6 min.", "BoltzTraP2, band interpolation and Boltzmann transport (78 atoms, 6 bands, 294 irreducible k-points): 5 s on 4 vCPUs (AMD EPYC).", "Together these used 1.8 vCPU-hours."]}}